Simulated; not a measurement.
{"formula": "TiTaSi2As2", "space_group": "P4mm", "property": "relaxed structure and formation energy", "method": {"name": "r²SCAN", "program": "dft", "known_error": "On compounds other than oxides and halides in our tests, it missed measured formation enthalpies by 0.06 eV per atom and volumes by 1.6% on average. Its competing phases and elements may have used any of our builds. Put on one zero, their energies agreed within 0.13 meV per atom in nine of ten, but about one magnetic run in fifty ended in another state."}, "notes": ["A learned potential took the relaxation's first steps, and DFT finished it. No distortion of lower symmetry was looked for, except any that an order of spins or orbitals brings, so the crystal may be unstable against one.", "The values with spin–orbit coupling rest on a further run, with no atom moved. All the others leave it out.", "The hull is built from a list of measured and predicted phases of these elements, in the same method. Most of those were relaxed by a learned potential and then loosely by DFT, which in a few left the potential's cell as it was.", "In our tests the cohesive energies of 22 transition metals missed by 0.4 eV per atom on average, and a compound carries its elements' errors in proportion.", "The states at the Fermi level are averaged over about 0.1 eV.", "A label such as As1 counts that element's sites, in the structure's order.", "Our list of phases has no other structure of this formula, so none was compared."], "structure": {"cell": {"a": 3.48, "c": 7.857}, "sites": [["Ti", "1a", 0, 0, 0], ["Ta", "1b", 0.5, 0.5, 0.4848], ["Si", "2c", 0.5, 0, 0.7439], ["As", "1a", 0, 0, 0.3481], ["As", "1b", 0.5, 0.5, 0.1238]], "relaxed_in": "r²SCAN", "before_relaxation": {"source": "a calculated one from the Open Quantum Materials Database", "space_group": "P4mm", "cell": {"a": 3.492, "c": 7.887}, "sites": [["Ti", "1a", 0, 0, 0], ["Ta", "1b", 0.5, 0.5, 0.4858], ["Si", "2c", 0.5, 0, 0.7453], ["As", "1a", 0, 0, 0.3475], ["As", "1b", 0.5, 0.5, 0.124]]}}, "values": {"formation_energy_eV_per_atom": -0.616, "energy_above_hull_meV_per_atom": 11, "cohesive_energy_eV_per_atom": 5.24, "band_gap_eV": 0.0, "states_at_fermi_level_per_eV_per_atom": 0.29, "unenhanced_sommerfeld_coefficient_mJ_per_K2_per_mol_of_atoms": 0.68, "density_g_per_cm3": 7.59, "volume_Å3_per_atom": 15.86, "magnetic_order": "none", "formation_energy_with_spin_orbit_eV_per_atom": -0.614, "band_gap_with_spin_orbit_eV": 0.0, "states_at_fermi_level_with_spin_orbit_per_eV_per_atom": 0.28, "dimensions_of_bonding": 3, "is_polar": true, "nearest_neighbours_Å": {"Si–Si": 2.46, "Ti–As": 2.65, "Ta–Si": 2.68, "Ta–As": 2.69}, "neighbours": {"Ti": "5 As (4 at 2.65 and 1 at 2.73 Å), 4 Si at 2.66 Å and 4 Ti at 3.48 Å", "Ta": "4 Si at 2.68 Å, 5 As (4 at 2.69 and 1 at 2.84 Å) and 4 Ta at 3.48 Å", "Si": "4 Si at 2.46 Å, 2 Ti at 2.66 Å and 2 Ta at 2.68 Å", "As1": "4 Ta at 2.69 Å, 1 Ti at 2.73 Å and 4 As at 3.03 Å", "As2": "4 Ti at 2.65 Å, 1 Ta at 2.84 Å and 4 As at 3.03 Å"}, "lowest_mixture_of_other_formulas": [{"formula": "TaSiAs", "space_group": "P4/nmm", "share_of_atoms": 0.5, "formation_energy_eV_per_atom": -0.547, "structure_is_from": "the Materials Project"}, {"formula": "TiAs", "space_group": "P6_3/mmc", "share_of_atoms": 0.333, "formation_energy_eV_per_atom": -1.06, "structure_is_from": "the Materials Project"}, {"formula": "Si", "share_of_atoms": 0.167}], "energy_above_that_mixture_meV_per_atom": 11}, "notes_on_the_results": {"notes": ["Through its 5 As, Ti shares edges with 4 Ti and 4 Ta, and corners with 4 Ti (Ti–As–Ti 137°). Through its 5 As, Ta shares edges with 4 Ti and 4 Ta, and corners with 4 Ta (Ta–As–Ta 133°). That count leaves out Si.", "The formation energy is relative to ω-Ti (lower in r²SCAN than its usual form), bcc Ta, diamond Si and black As (not its usual form).", "The relaxed crystal is itself among the listed phases, one from OQMD.", "No lower state came from starting with parallel or opposed spins."]}, "run_times": {"relaxation_and_ground_state": ["The learned potential PET-MAD, first guess at the structure, which DFT may not use (6 atoms): 12 s on 4 vCPUs (AMD EPYC).", "r²SCAN single point, 13 runs: from 7 s (6 atoms, 300 k-points, light settings) to 35 s (12 atoms, 192 k-points, spin-polarised, light settings) on 4 vCPUs (AMD EPYC), summing to 3.3 min.", "r²SCAN relaxation (6 atoms, 384 k-points, 6 steps): 19 s on 4 vCPUs (AMD EPYC).", "r²SCAN single point with band energies (6 atoms, 486 k-points, bands at 234 k-points): 25 s on 4 vCPUs (AMD EPYC).", "r²SCAN single point with density of states (6 atoms, 216 k-points, 1,728-point k-mesh for the density of states): 14 s on 4 vCPUs (AMD EPYC).", "r²SCAN+SOC single point with density of states (6 atoms, 216 k-points, 1,728-point k-mesh for the density of states): 16 s on 16 vCPUs (AMD EPYC).", "Together these used 22 vCPU-minutes."]}}